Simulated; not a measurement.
{"formula": "La2RhIrSn4", "space_group": "Amm2", "property": "Bader charges", "method": {"name": "r²SCAN, with Bader's analysis of the density", "program": "our DFT code", "known_error": "In our tests on over 100 crystals, our DFT code's and VASP's mean charges of an element differed by 0.01 e in the median, and by about 0.3 e at most, in perchlorates, where our DFT code's match a calculation with all the electrons."}, "notes": ["Sites are numbered by element in the order of the structure's list, and are given only where an element's atoms differ by 0.05 e or more.", "A Bader charge is not an oxidation state: in a salt it's usually smaller, and in an alloy it also counts how the atoms share the space.", "Our own script averages the atoms' charges, and gives any maximum of the density on a bond between two like atoms of a non-metal or metalloid to those atoms.", "Electrons between the atoms, as in an electride, count as an atom's unless the density has a maximum there.", "The values leave out spin–orbit coupling."], "values": {"mean_charges_e": {"La": 1.56, "Rh": -1.17, "Ir": -1.53, "Sn": -0.1}, "charges_of_unlike_sites_e": {"Sn1": 0.32, "Sn2": -0.57, "Sn3": -0.47, "Sn4": 0.32}, "mean_basin_volumes_Å3": {"La": 24.1, "Rh": 22.9, "Ir": 26.1, "Sn": 25.7}}, "structure": {"cell": {"a": 4.622, "b": 4.568, "c": 18.937}, "sites": [["La", "2a", 0, 0, 0], ["La", "2b", 0.5, 0, 0.226], ["Rh", "2a", 0, 0, 0.7925], ["Ir", "2b", 0.5, 0, 0.4352], ["Sn", "2a", 0, 0, 0.3637], ["Sn", "2a", 0, 0, 0.6579], ["Sn", "2b", 0.5, 0, 0.5702], ["Sn", "2b", 0.5, 0, 0.8619]], "relaxed_in": "r²SCAN", "starting_structure": "a calculated one from the Open Quantum Materials Database"}, "ground_state": {"method": "r²SCAN", "program": "our DFT code", "energy_above_hull_meV_per_atom": 9, "magnetic_order": "none"}, "run_times": {"this_property": ["Our DFT code, r²SCAN single point with Bader charges (8 atoms, 540 k-points): 59 s on 4 vCPUs (AMD EPYC)."]}}